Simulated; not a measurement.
{"formula": "NbFe2Pt8", "space_group": "C2/m", "property": "orbital make-up of the electronic states", "method": {"name": "r²SCAN, with Löwdin's projections of the states", "program": "our DFT code", "known_error": "In our tests on 61 crystals, our DFT code and VASP agreed within 0.05 eV on a centre and 1 point on a share nine times in ten, but another choice of orbitals often changes a share by 10 to 60% of itself, and typically moves a centre by 0.1 eV, or by 0.3 for an early metal's d and 0.7 for a metal's p."}, "notes": ["Our DFT code projects the states on free atoms' orbitals, made orthogonal by Löwdin's method, and our own script averages over energy, so counts and shares are approximate.", "A shell's centre is the mean energy of the middle 80% of its filled states, over all its element's atoms, and its marks are the means around their 10% and 90% points. Its count includes its share of the bonds, so a formally empty shell has one too.", "Energies are from the Fermi level, and states are counted down to −12 eV, or −17 for Nb 4d. A shell may have gaps between its marks, so its centre is a mean and needn't be a level. Weight in a distant band can pull a mark far out, and the centre too.", "Densities of states are of both spins, and are converged to about 5%, except beside narrow peaks and in dips. Those at the Fermi level are averaged over about 0.1 eV, so beside a steep edge they take in its tail.", "The rest of the states lies in shells that aren't named, such as most elements' outer s, or in no orbital, as between the atoms. Most metals' empty p shells aren't projected on, so their neighbours' counts and shares take in part of that weight.", "These states are calculated without spin–orbit coupling, which would split Pt 5d.", "The remaining notes are on the crystal's structure and ground state.", "r²SCAN puts the magnetic metals Cr, Fe and Co too low in energy beside many of their compounds, so one that has been made can seem unstable, most of all where that element is among its competing phases.", "r²SCAN can give a metal moments that are too large, or that the real one lacks, and can choose the wrong order."], "structure": {"cell": {"a": 14.041, "b": 3.94, "c": 6.269, "beta": 107.43}, "sites": [["Nb", "2a", 0, 0, 0], ["Fe", "4i", 0.2792, 0, 0.3551], ["Pt", "4i", 0.104, 0, 0.4532], ["Pt", "4i", 0.1819, 0, 0.9182], ["Pt", "4i", 0.36, 0, 0.8111], ["Pt", "4i", 0.4561, 0, 0.2736]], "relaxed_in": "r²SCAN", "starting_structure": "a calculated one from the Alexandria database"}, "values": {"filled_shells": {"Nb 4d": {"electrons_per_atom": 4.1, "centre_eV": -3.58, "lower_mark_eV": -6.5, "upper_mark_eV": -0.6}, "Fe 3d": {"electrons_per_atom": 6.4, "centre_eV": -3.88, "lower_mark_eV": -5.9, "upper_mark_eV": -1.1}, "Pt 5d": {"electrons_per_atom": 9.0, "centre_eV": -3.63, "lower_mark_eV": -6.1, "upper_mark_eV": -1.1}}, "states_at_the_fermi_level_per_eV_per_atom": 0.66, "mean_states_per_eV_per_atom_in_ranges_from_the_fermi_level": {"−1.5 to 0 eV": 0.86, "−0.3 to 0 eV": 0.82, "0 to 0.3 eV": 0.53, "0 to 1.5 eV": 0.77}, "shares_at_the_fermi_level_percent": {"Pt 5d": 57, "Fe 3d": 16, "Nb 4d": 11, "the rest": 16}, "states_at_the_fermi_level_per_eV_per_atom_of_its_element": {"Nb 4d": 0.8, "Fe 3d": 0.6, "Pt 5d": 0.52}}, "ground_state": {"method": "r²SCAN", "program": "our DFT code", "energy_above_hull_meV_per_atom": 37, "magnetic_order": "ferromagnetic"}, "notes_on_the_results": {"notes": ["Within 1.5 eV of the Fermi level the density of states, per eV and atom and averaged over about 0.1 eV, is highest (1.16) at the lower end of that range. Within 1.5 eV of the Fermi level it is lowest (0.50) at +0.20 eV."]}, "run_times": {"this_property": ["Our DFT code, r²SCAN single point with density of states (11 atoms, 486 k-points, 3,179-point k-mesh for the density of states, spin-polarised): 3.0 min on 16 vCPUs (AMD EPYC)."]}}